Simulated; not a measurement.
{"formula": "ZnIn2S4", "space_group": "Fd-3m", "property": "point defect", "of": {"defect": "S vacancy"}, "method": {"name": "DD-RSH-CAM supercell at one k-point, with the atoms held where r²SCAN left them after a search in PBEsol, and corrected for its size", "program": "VASP 6.6.1, with our DFT code for the band gap and the permittivities, and pydefect 0.10.1 for the correction", "known_error": "Seven anion vacancies' levels were 0.2 eV from measured ones on average."}, "notes": ["Charges from +2 to 0 were calculated, in a supercell of 56 atoms whose images lie 10.6 Å apart. There, at one mean-value k-point, away from Γ, VASP relaxed seven defect structures with PBEsol, and then, with r²SCAN, the best at each charge that the defect held. A relaxation stops, often at its first step in the second functional, once it is predicted to gain under 4 meV more in the first or 8 meV in the second, and that gain is counted. One that runs out of steps may have up to 50 meV left. The size correction (after Kumagai and Oba) uses a static permittivity of 13.0.", "VASP then ran DD-RSH-CAM on four of the defect's structures and on the perfect cell, with the atoms held. Those are the states that were stable in r²SCAN or might become so, and the hybrid hasn't tested any other charge. The valence-band top is the perfect cell's highest level, moved by r²SCAN's step from its k-point to the true top, and the gap of 2.8 eV is DD-RSH-CAM's by our DFT code. DD-RSH-CAM's share of exact exchange falls from 100% at short range to 15% at long range, which is the inverse of the crystal's electronic permittivity, and is half way between at 0.4 Å.", "Only the nearest neighbours are listed, so longer bonds may be left out.", "The remaining notes are on the crystal's structure and ground state.", "The gap in r²SCAN is typically 20 to 30% too narrow, by our tests."], "caution": "Some of these results are doubtful; see the notes after them.", "structure": {"origin_choice": 2, "cell": {"a": 10.641}, "sites": [["Zn", "8a", 0.125, 0.125, 0.125], ["In", "16d", 0.5, 0.5, 0.5], ["S", "32e", 0.254, 0.254, 0.254]], "relaxed_in": "r²SCAN", "starting_structure": "a calculated one from the Materials Project"}, "values": {"host_band_gap_eV": 2.77, "stable_charges": [2, 0], "further_charges_may_be_stable": true, "transition_levels": [{"charges": "+2/0", "above_valence_band_eV": 2.18, "below_conduction_band_eV": 0.59}]}, "ground_state": {"method": "r²SCAN", "program": "our DFT code", "energy_above_hull_meV_per_atom": 0, "magnetic_order": "none"}, "notes_on_the_results": {"notes": ["As the Fermi level rises through the gap, the defect's charge goes from +2 to 0. (+2/0) lies 2.18 eV above the valence-band top and 0.59 eV below the conduction-band bottom. It takes more than one electron at once (negative U), and there the charge +1 lies 0.28 eV higher. No negative state was found to be stable in the gap.", "Counting from the valence-band top, the study from r²SCAN's energies, in HSE06's gap of 2.4 eV, has (+2/0) at 1.82 eV. That puts (+2/0) 0.54 eV below HSE06's conduction-band bottom.", "At a charge of +2, its nearest Zn (at first 2.38 Å away) moves about 0.8 Å outwards, and its 3 nearest In (at first 2.62 Å away) move about 0.35 Å outwards. At a charge of 0, one In atom nearby moves 1.1 Å towards the site, and then has 4 S at 2.69 to 2.93 Å and 1 In at 3.26 Å.", "No run was made at a negative charge, since the search stops where PBEsol shows no level of the defect's own for more electrons, so such a state isn't ruled out."]}, "run_times": {"this_property": ["Our DFT code, r²SCAN DFPT permittivity and Born charges with their ground state (14 atoms, 4×4×4 k-mesh, further k-points of its own for the field's response): 14 s on 16 vCPUs (AMD EPYC).", "Our DFT code, RPA@r²SCAN dielectric matrix at one q-point with its ground state (14 atoms, 1 k-point, 1,257 empty bands, 150 eV screening cutoff): 20 s on 16 vCPUs (Intel Xeon).", "Our DFT code, DD-RSH-CAM single point (14 atoms, 3×3×3 k-mesh): 29 s on 16 vCPUs (Intel Xeon).", "Our DFT code, DD-RSH-CAM's screened stand-in single point with band energies (14 atoms, 3×3×3 k-mesh, bands at 1 k-point): 61 s on 16 vCPUs (Intel Xeon).", "Our DFT code, r²SCAN single point (14 atoms, 3×3×3 k-mesh): 7 s on 4 vCPUs (Intel Xeon).", "Our DFT code, HSE06 single point with band energies (14 atoms, 3×3×3 k-mesh, bands at 1 k-point): 37 s on 16 vCPUs (Intel Xeon).", "Our DFT code, r²SCAN single point with band energies (14 atoms, 4×4×4 k-mesh, bands at 4 k-points): 8 s on 4 vCPUs (Intel Xeon).", "Our DFT code, r²SCAN DFPT Γ-point phonons, permittivity and Born charges with their ground state (14 atoms, 4×4×4 k-mesh, further k-points of its own for the field's response): 37 s on 16 vCPUs (AMD EPYC).", "pydefect, finite-size charge corrections, 12 runs: 2 to 5 s each on 4 vCPUs, summing to 31 s.", "Its runs, timed or not, include those on the perfect crystal, and the semilocal search for the defect's structures."]}}